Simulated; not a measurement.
{"formula": "YFe2P2", "space_group": "I4/mmm", "property": "altermagnetism and spin splitting", "method": {"name": "r²SCAN", "program": "dft", "known_error": "Its classing of a given order agreed with a second analysis for all 137 antiferromagnets in our tests, so it is as sure as the calculated order and structure."}, "notes": ["In the calculated order, spins are opposed in all of the Fe–Fe pairs at 2.70 Å and in none at 3.82 Å. The real crystal's pattern can be another.", "The remaining notes are on the crystal's structure and ground state.", "r²SCAN puts the magnetic metals Cr, Fe and Co too low in energy beside many of their compounds, so one that has been made can seem unstable, most of all where that element is among its competing phases.", "In square sheets of Fe in tetrahedra, r²SCAN gives moments that are too large, and often a gap. Real crystals with such sheets are mostly metals, with smaller moments or, as in FeSe and LiFeAs, no magnetic order.", "r²SCAN can give a metal moments that are too large, or that the real one lacks, and can choose the wrong order."], "values": {"is_altermagnet": false, "largest_spin_moment_within_a_sphere_μB": 1.01}, "structure": {"cell": {"a": 3.815, "c": 9.559}, "sites": [["Y", "2a", 0, 0, 0], ["Fe", "4d", 0, 0.5, 0.25], ["P", "4e", 0, 0, 0.3658]], "relaxed_in": "r²SCAN", "starting_structure": "a calculated one, made by putting other elements into a structure from the Materials Project or the Crystallography Open Database and relaxing it with the learned potential PET-OMat"}, "ground_state": {"method": "r²SCAN", "program": "dft", "energy_above_hull_meV_per_atom": 53, "magnetic_order": "antiferromagnetic"}, "notes_on_the_results": {"notes": ["It isn't an altermagnet, since a translation takes one spin's atoms to the other's, which makes the two spins' bands the same at every k-point. None of the orders that were searched is one."]}}